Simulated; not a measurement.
{"formula": "BiCdI", "space_group": "P2_1/m", "property": "spin–orbit splittings at the band edges", "method": {"name": "r²SCAN with spin–orbit coupling", "program": "dft", "known_error": "In our tests on 11 semiconductors with no atom heavier than tellurium, r²SCAN's split-off energies were typically 5% under the measured ones (in Carrier and Wei, arXiv:cond-mat/0403409), while its gaps are usually too narrow, and its spin splittings have had only one test against measurement (Sakano et al., arXiv:1205.3005)."}, "notes": ["The bands, and so the gap, were made self-consistent with spin–orbit coupling, with no atom moved.", "The crystal has an inversion, which with time reversal keeps every level twofold, so no band's spins are split.", "Coordinates of k are in the reciprocal axes of the conventional cell.", "The remaining notes are on the crystal's structure and ground state.", "The ground state's two gaps alone don't show whether spin–orbit coupling has inverted the bands.", "Without spin–orbit coupling, the gap in r²SCAN+rVV10 of a compound of Pb, Bi or Po can be far wider than the real one, as it is in PbTe and Bi₂Te₃.", "With spin–orbit coupling a gap in r²SCAN+rVV10 is usually too narrow, unless the bands are inverted, so it needn't be nearer the real one than the gap without."], "caution": "Some of these results are doubtful; see the notes after them.", "values": {"r²SCAN_gap_without_the_coupling_eV": 0.98, "r²SCAN_gap_with_the_coupling_eV": 0.65, "valence_top_at": "near k = (0.44, 0, −0.21)", "conduction_bottom_at": "near k = (0.28, 0, 0.15)", "valence_spin_splitting_meV": 0, "valence_spin_splitting_coefficient_α_eV_Å": 0, "conduction_spin_splitting_meV": 0, "conduction_spin_splitting_coefficient_α_eV_Å": 0}, "structure": {"cell": {"a": 5.231, "b": 4.407, "c": 9.543, "beta": 103.4}, "sites": [["Bi", "2e", 0.1991, 0.25, 0.0526], ["Cd", "2e", 0.0378, 0.25, 0.3138], ["I", "2e", 0.3125, 0.25, 0.6252]], "relaxed_in": "r²SCAN+rVV10", "starting_structure": "a calculated one from the Alexandria database"}, "ground_state": {"method": "r²SCAN+rVV10", "program": "dft", "energy_above_hull_meV_per_atom": 41, "magnetic_order": "none"}, "notes_on_the_results": {"notes": ["In so narrow a gap the coupling may have inverted the bands, which this calculation doesn't check.", "Without the coupling, neither edge is a threefold level that lies clear of the other bands, so no split-off energy is given."]}, "run_times": {"this_property": ["r²SCAN single point, 2 runs (6 atoms): 7 s (48 k-points) and 14 s (180 k-points) on 4 vCPUs (Intel Xeon).", "r²SCAN single point with band energies, 4 runs (6 atoms, 48 k-points): from 9 s (bands at 22 k-points) to 16 s (bands at 33 k-points) on 4 vCPUs (Intel Xeon), summing to 53 s.", "r²SCAN+SOC single point with band energies (6 atoms, 48 k-points, with a search for the band edges over many further k-points): 11 s on 16 vCPUs (Intel Xeon).", "Together these used 7.9 vCPU-minutes."]}}